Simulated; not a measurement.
{"formula": "AgBO2", "space_group": "Cc", "property": "second-order optical susceptibility", "method": {"name": "r²SCAN perturbation theory to third order, for the electrons at low frequency with the ions held", "program": "The DFT code, with our own scripts for the figures over directions", "known_error": "In our tests on 17 crystals with gaps over 1.5 eV in r²SCAN, a main entry was typically 15% from the one measured with infrared light and at worst 3 times it, in NaNO₂, and small entries were far rougher."}, "notes": ["The response has local fields but no excitons, and keeps r²SCAN's own gap, which is about 1.7 eV on its k-mesh, though a mesh can miss the band edges.", "d is half of χ⁽²⁾, in Voigt's notation with x along a, y along b and z normal to both. Symmetry, and Kleinman's at low frequency, gives the entries that aren't listed, and all change sign in the inverted crystal.", "A powder's d is Kurtz and Perry's root mean square over orientations, which ignores phase matching. The largest d is a size, without its sign.", "A direction in square brackets is a lattice vector's.", "The remaining notes are on the crystal's structure and ground state.", "r²SCAN puts Cu's and Ag's filled d levels too high, so such a compound's gap is typically 0.8 to 1.5 eV too narrow, and can close."], "caution": "The crystal's structure or ground state is in some doubt; see the notes after the results.", "values": {"powder_d_pm_per_V": 1.54, "largest_d_with_pump_and_harmonic_polarised_alike_pm_per_V": 2.21, "light_polarised_for_that_d": "along [102]", "d_pm_per_V": {"d33": -2.04, "d32": 1.96, "d11": -1.43, "d13": -0.43, "d12": 0.33, "d31": -0.21}, "refractive_indices_for_light_polarised": {"at θ = 77° from z and φ = 180° from x": 1.76, "along b": 1.788, "at θ = 13° from z and φ = 0° from x": 1.898}, "miller_ratio_pm_per_V": 0.127}, "structure": {"cell": {"a": 4.263, "b": 12.31, "c": 4.413, "beta": 99.51}, "sites": [["Ag", "4a", 0, 0.2405, 0], ["B", "4a", 0.1445, 0.0493, 0.6115], ["O", "4a", 0.0832, 0.0366, 0.2938], ["O", "4a", 0.2612, 0.1445, 0.7315]], "relaxed_in": "r²SCAN", "starting_structure": "a calculated one from the Open Quantum Materials Database"}, "ground_state": {"method": "r²SCAN", "program": "dft", "energy_above_hull_meV_per_atom": 63, "magnetic_order": "none"}, "notes_on_the_results": {"notes": ["Miller's ratio is the powder's d over the cube of the mean linear susceptibility. The run bounds its own numerical error at 0.01 pm/V in an entry of d.", "The remaining notes are on the crystal's structure and ground state.", "Another structure of this formula, one from the Materials Project in space group Pbcn, lies 63 meV per atom below the crystal."]}, "run_times": {"this_property": ["r²SCAN DFPT Raman tensors and χ⁽²⁾ with their ground state (8 atoms, 180 k-points, 7×7×7 k-mesh for the density and further k-points of its own for the field's response): 2.1 min on 16 vCPUs (AMD EPYC)."]}}